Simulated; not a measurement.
{"series": "Sharp joins with Ir(111)", "what_changes": "the other conductor, and with it the match of the lattices", "about": "These values are gathered from the members' own records, and the series may have further members that aren't given here. A pair of members is compared in the methods that have both. The methods disagree on it if two put it in opposite orders, each by more than any stated margin, and it's otherwise too close to tell if one is within that margin. Signs are counted likewise. A percentage is null where the mean size is within the margin. Agreement between methods doesn't show that they're right.", "quantities": [{"quantity": "the specific resistance at 300 K, in fΩ m²"}, {"quantity": "the work of adhesion (the least, where several interfaces were parted), in J/m²", "methods_and_checks": ["Plane-wave DFT, at 0 K, with the other methods as single points. Works of adhesion missed our lab check, on 12 similar pairs, nearly all with Cu. Clean cells at 0 K differed from the measurements, most of which were made hot, by 99% of their size on average (10 too high)."], "members": [{"member": "Cu(111)", "note": "13:12 cells of Cu:Ir, with their closest rows 16° apart and strains of up to 1.7%.", "r²SCAN": 3.39, "PBEsol": 3.57, "RPBE": 2.62}, {"member": "Ag(111)", "note": "12:13 cells of Ag:Ir, with their closest rows 16° apart and strains of up to 1.3%.", "r²SCAN": 2.44, "PBEsol": 2.65, "RPBE": 1.74}, {"member": "Al(111)", "note": "4:4 cells of Ir:Al, with their closest rows 0° apart and strains of up to 1.9%.", "r²SCAN": 5.15, "PBEsol": 5.2, "RPBE": 4.35}, {"member": "Al-terminated CuAl2(110)", "note": "3:1 cells of Ir:CuAl2, with their closest rows 0° apart and strains of up to 2.0%. The given form has 3 atoms added to the upper CuAl2's perfect face. That takes diffusion, so a real interface needn't reach it. ", "r²SCAN": 4.92, "PBEsol": 4.94, "RPBE": 4.04}, {"member": "Al3Nb(112)", "note": "13:3 cells of Ir:Al3Nb, with their closest rows 21° apart and strains of up to 2.2%.", "r²SCAN": 4.29, "PBEsol": 4.46, "RPBE": 3.63}, {"member": "Al3Sc(111)", "note": "13:3 cells of Ir:Al3Sc, with their closest rows 16° apart and strains of up to 1.1%.", "r²SCAN": 4.26, "PBEsol": 4.39, "RPBE": 3.57}, {"member": "Al3Ti(112)", "note": "13:3 cells of Ir:Al3Ti, with their closest rows 21° apart and strains of up to 2.3%.", "r²SCAN": 4.38, "PBEsol": 4.52, "RPBE": 3.7}, {"member": "Al3Zr(114)", "note": "28:3 cells of Ir:Al3Zr, with their closest rows 13° apart and strains of up to 1.4%.", "r²SCAN": 4.17, "PBEsol": 4.33, "RPBE": 3.52}, {"member": "Au(111)", "note": "12:13 cells of Au:Ir, with their closest rows 16° apart and strains of up to 1.5%.", "r²SCAN": 2.41, "PBEsol": 2.67, "RPBE": 1.72}, {"member": "B2 RuSi(110)", "note": "13:7 cells of Ir:RuSi, with their closest rows 0° apart and strains of up to 1.0%.", "r²SCAN": 3.87, "PBEsol": 4.2, "RPBE": 3.2}, {"member": "C54 TiSi2(001)", "note": "3:1 cells of Ir:TiSi2, with their closest rows 0° apart and strains of up to 0.7%.", "r²SCAN": 5.16, "PBEsol": 5.32, "RPBE": 4.38}, {"member": "Co(0001)"}, {"member": "CoAl(110)"}, {"member": "CoSi(001)", "note": "15:5 cells of Ir:CoSi, with their closest rows 3° apart and strains of up to 1.0%.", "r²SCAN": 3.5, "PBEsol": 3.87, "RPBE": 2.94}, {"member": "CuAl(010)", "note": "21:2 cells of Ir:CuAl, with their closest rows 3° apart and strains of up to 1.6%.", "r²SCAN": 4.23, "PBEsol": 4.35, "RPBE": 3.5}, {"member": "Ir2Si-terminated IrSi(101)", "note": "12:3 cells of Ir:IrSi, with their closest rows 0° apart and strains of up to 1.8%.", "r²SCAN": 3.77, "PBEsol": 4.03, "RPBE": 3.03}, {"member": "IrAl(110)", "note": "15:8 cells of Ir:IrAl, with their closest rows 0° apart and strains of up to 1.9%.", "r²SCAN": 4.1, "PBEsol": 4.33, "RPBE": 3.38}, {"member": "Mo(110)", "note": "14:15 cells of Mo:Ir, with their closest rows 11° apart and strains of up to 1.1%.", "r²SCAN": 5.22, "PBEsol": 5.44, "RPBE": 4.43}, {"member": "Mo-terminated Mo3Al(001)", "note": "15:4 cells of Ir:Mo3Al, with their closest rows 14° apart and strains of up to 1.5%. The first layers of the lower Ir and the upper Mo3Al interlock, with mean heights under 0.5 Å apart, so that interface has one mixed layer.", "r²SCAN": 5.25, "PBEsol": 5.49, "RPBE": 4.49}, {"member": "Mo-terminated Mo3Si(001)", "note": "15:4 cells of Ir:Mo3Si, with their closest rows 14° apart and strains of up to 1.1%. The first layers of the lower Ir and the upper Mo3Si interlock, with mean heights under 0.5 Å apart, so that interface has one mixed layer.", "r²SCAN": 5.4, "PBEsol": 5.67, "RPBE": 4.63}, {"member": "Mo2N(001)", "note": "6:17 cells of Mo2N:Ir, with their closest rows of metal atoms 4° apart and strains of up to 1.6%.", "r²SCAN": 3.73, "PBEsol": 3.84, "RPBE": 2.94}, {"member": "MoSi2(110)", "note": "3:1 cells of Ir:MoSi2, with their closest rows 0° apart and strains of up to 2.2%.", "r²SCAN": 4.61, "PBEsol": 4.87, "RPBE": 3.93}, {"member": "N-terminated TiN(111)", "note": "13:16 cells of TiN:Ir, with their closest rows of metal atoms 14° apart and strains of up to 0.4%.", "r²SCAN": 1.85, "PBEsol": 2.22, "RPBE": 1.17}, {"member": "N-terminated rock-salt TaN(111)", "note": "3:4 cells of TaN:Ir, with their closest rows of metal atoms 30° apart and strains of up to 0.5%. At the TaN's face with the upper Ir, all of the outer plane's 3 Ta atoms in a repeat lie 2.3 Å out from their sites, beyond the outer N plane's mean height. So that face is N-terminated only as it was cut. Beneath that N plane, one level of the TaN is crossed by only 1 Ta–N bond under 2.6 Å, for the crystal's 9. The rebuilding reaches the TaN's deepest free Ta plane, and so might go further in a deeper slab. Its work is counted to the lower of two forms of the bare TaN, rebuilt or as cut, and so needn't be that of a quick cleavage. No cut within the TaN was tried, though it has all but split, and would probably part there for far less.", "r²SCAN": 3.54, "PBEsol": 2.85, "RPBE": 3.11}, {"member": "Nb(110)", "note": "5:6 cells of Nb:Ir, with their closest rows 19° apart and strains of up to 0.6%.", "r²SCAN": 5.29, "PBEsol": 5.38, "RPBE": 4.49}, {"member": "NbSi2(0001)", "note": "3:1 cells of Ir:NbSi2, with their closest rows 0° apart and strains of up to 0.9%.", "r²SCAN": 5.2, "PBEsol": 5.4, "RPBE": 4.44}, {"member": "Ni2Al3(11-20)", "note": "11:2 cells of Ir:Ni2Al3, with their closest rows 2° apart and strains of up to 2.6%.", "r²SCAN": 4.29, "PBEsol": 4.41, "RPBE": 3.55}, {"member": "Ni2Si(010)", "note": "11:2 cells of Ir:Ni2Si, with their closest rows 1° apart and strains of up to 2.0%.", "r²SCAN": 4.27, "PBEsol": 4.49, "RPBE": 3.47}, {"member": "NiAl(110)", "note": "13:7 cells of Ir:NiAl, with their closest rows 0° apart and strains of up to 1.4%.", "r²SCAN": 4.28, "PBEsol": 4.44, "RPBE": 3.54}, {"member": "NiSi(010)", "note": "13:3 cells of Ir:NiSi, with their closest rows 3° apart and strains of up to 2.6%.", "r²SCAN": 4.27, "PBEsol": 4.45, "RPBE": 3.49}, {"member": "Os(0001)", "note": "4:4 cells of Os:Ir, with their closest rows 0° apart and strains of up to 0.4%.", "r²SCAN": 5.83, "PBEsol": 6.19, "RPBE": 4.97}, {"member": "Pd(111)"}, {"member": "Pd3Si-terminated Pd2Si(0001)", "note": "16:3 cells of Ir:Pd2Si, with their closest rows 21° apart and strains of up to 1.5%.", "r²SCAN": 3.18, "PBEsol": 3.45, "RPBE": 2.47}, {"member": "Pt(111)"}, {"member": "PtSi(010)", "note": "15:3 cells of Ir:PtSi, with their closest rows 4° apart and strains of up to 2.9%.", "r²SCAN": 3.65, "PBEsol": 3.84, "RPBE": 2.91}, {"member": "Re(0001)", "note": "4:4 cells of Re:Ir, with their closest rows 0° apart and strains of up to 0.7%.", "r²SCAN": 6.11, "PBEsol": 6.46, "RPBE": 5.27}, {"member": "Rh(111)", "note": "4:4 cells of Rh:Ir, with their closest rows 0° apart and strains of up to 0.6%.", "r²SCAN": 4.81, "PBEsol": 5.18, "RPBE": 3.96}, {"member": "Rh2Si-terminated RhSi(101)", "note": "12:3 cells of Ir:RhSi, with their closest rows 0° apart and strains of up to 1.8%.", "r²SCAN": 3.67, "PBEsol": 3.91, "RPBE": 2.94}, {"member": "RhAl(110)", "note": "15:8 cells of Ir:RhAl, with their closest rows 0° apart and strains of up to 1.6%.", "r²SCAN": 4.04, "PBEsol": 4.26, "RPBE": 3.32}, {"member": "Ru(0001)", "note": "4:4 cells of Ru:Ir, with their closest rows 0° apart and strains of up to 0.3%.", "r²SCAN": 5.5, "PBEsol": 5.86, "RPBE": 4.62}, {"member": "Ru2Al3(110)", "note": "15:3 cells of Ir:Ru2Al3, with their closest rows 25° apart and strains of up to 2.1%.", "r²SCAN": 4.09, "PBEsol": 4.33, "RPBE": 3.41}, {"member": "RuAl(110)", "note": "15:8 cells of Ir:RuAl, with their closest rows 0° apart and strains of up to 1.7%.", "r²SCAN": 4.76, "PBEsol": 5.01, "RPBE": 3.98}, {"member": "Si-terminated CoSi2(111)", "note": "13:7 cells of Ir:CoSi2, with their closest rows 5° apart and strains of up to 0.7%.", "r²SCAN": 3.88, "PBEsol": 4.04, "RPBE": 3.17}, {"member": "Si-terminated NiSi2(111)", "note": "13:7 cells of Ir:NiSi2, with their closest rows 5° apart and strains of up to 1.4%.", "r²SCAN": 3.63, "PBEsol": 3.81, "RPBE": 2.97}, {"member": "Ta(110)", "note": "5:6 cells of Ta:Ir, with their closest rows 19° apart and strains of up to 0.6%.", "r²SCAN": 5.71, "PBEsol": 5.75, "RPBE": 4.86}, {"member": "Ta-terminated rock-salt TaN(111)", "note": "3:4 cells of TaN:Ir, with their closest rows of metal atoms 30° apart and strains of up to 0.5%. These values are for the TaN's ideal Ta face. The lowest form that we found with N moved out from beneath such a face (1 N, where each plane has 3 sites) is 0.89 J/m² higher in r²SCAN (15% of that interface's work). So small a repeat can't show whether a smaller share would gain.", "r²SCAN": 6.12, "PBEsol": 6.25, "RPBE": 5.29}, {"member": "TaC(001)", "note": "10:15 cells of TaC:Ir, with their closest rows of metal atoms 4° apart and strains of up to 1.9%.", "r²SCAN": 2.9, "PBEsol": 3.07, "RPBE": 2.29}, {"member": "TaSi2(0001)", "note": "3:1 cells of Ir:TaSi2, with their closest rows 0° apart and strains of up to 0.7%.", "r²SCAN": 5.39, "PBEsol": 5.57, "RPBE": 4.6}, {"member": "Ti(0001)", "note": "13:16 cells of Ti:Ir, with their closest rows 14° apart and strains of up to 1.4%.", "r²SCAN": 5.62, "PBEsol": 5.81, "RPBE": 4.86}, {"member": "Ti-terminated C49 TiSi2(010)", "note": "12:6 cells of Ir:TiSi2, with their closest rows 14° apart and strains of up to 2.1%.", "r²SCAN": 4.24, "PBEsol": 4.5, "RPBE": 3.6}, {"member": "Ti-terminated TiN(111)", "note": "13:16 cells of TiN:Ir, with their closest rows of metal atoms 14° apart and strains of up to 0.4%.", "r²SCAN": 5.87, "PBEsol": 5.96, "RPBE": 5.04}, {"member": "TiAl(101)", "note": "4:2 cells of Ir:TiAl, with their closest rows 0° apart and strains of up to 2.5%. ", "r²SCAN": 5.51, "PBEsol": 5.78, "RPBE": 4.78}, {"member": "TiC(001)", "note": "11:16 cells of TiC:Ir, with their closest rows of metal atoms 4° apart and strains of up to 1.0%.", "r²SCAN": 2.94, "PBEsol": 3.23, "RPBE": 2.31}, {"member": "TiN(001)", "note": "11:16 cells of TiN:Ir, with their closest rows of metal atoms 4° apart and strains of up to 1.8%.", "r²SCAN": 2.17, "PBEsol": 2.06, "RPBE": 1.4}, {"member": "TiSi(010)", "note": "15:3 cells of Ir:TiSi, with their closest rows 8° apart and strains of up to 1.3%.", "r²SCAN": 4.58, "PBEsol": 4.82, "RPBE": 3.87}, {"member": "V(110)", "note": "15:14 cells of V:Ir, with their closest rows 0° apart and strains of up to 1.8%. ", "r²SCAN": 6.27, "PBEsol": 6.5, "RPBE": 5.47}, {"member": "VSi2(0001)", "note": "3:1 cells of Ir:VSi2, with their closest rows 0° apart and strains of up to 2.0%.", "r²SCAN": 4.9, "PBEsol": 5.29, "RPBE": 4.28}, {"member": "W(110)", "note": "14:15 cells of W:Ir, with their closest rows 11° apart and strains of up to 1.4%.", "r²SCAN": 5.54, "PBEsol": 5.75, "RPBE": 4.75}, {"member": "W-terminated WC(0001)", "note": "12:13 cells of WC:Ir, with their closest rows of metal atoms 16° apart and strains of up to 1.5%.", "r²SCAN": 5.84, "PBEsol": 6.07, "RPBE": 5.08}, {"member": "W2N(001)", "note": "5:15 cells of W2N:Ir, with their closest rows of metal atoms 4° apart and strains of up to 2.1%.", "r²SCAN": 4.46, "PBEsol": 4.53, "RPBE": 3.7}, {"member": "WSi2(110)", "note": "3:1 cells of Ir:WSi2, with their closest rows 0° apart and strains of up to 2.3%.", "r²SCAN": 4.77, "PBEsol": 5.02, "RPBE": 4.07}, {"member": "ZrN(001)", "note": "3:5 cells of ZrN:Ir, with their closest rows of metal atoms 14° apart and strains of up to 1.3%.", "r²SCAN": 3.14, "PBEsol": 2.77, "RPBE": 2.25}, {"member": "ZrSi2(001)", "note": "17:4 cells of Ir:ZrSi2, with their closest rows 11° apart and strains of up to 1.6%.", "r²SCAN": 3.76, "PBEsol": 3.9, "RPBE": 3.09}]}]}